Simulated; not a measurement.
{"material": "amorphous Hf₀.₈Sc₀.₂O₁.₉ on 4H-SiC", "family": "amorphous insulators on GaN and silicon carbide", "design": {"channel": "4H-SiC", "host": "Hf", "guest": "Sc", "share": 0.2, "nitrogen": 0}, "what": "one periodic stack of partly crystallised Hf₀.₈Sc₀.₂O₁.₉ and 4H-SiC(0001), with two interfaces", "formula": "Hf24Sc6C120H24O69Si120", "method": "Quenched from the melt with the learned potential PET-MAD, and partly relaxed in r²SCAN with the channel's inner planes held. The barriers use this stack's line-up, HSE06 edges for the channel, and dielectric-dependent PBE0 edges for the vibrating glass. The channel is two mirrored halves, whose backs are capped with hydrogen and face each other across a gap.", "check_against_measurements": {"summary": "Barriers for holes were compared with 18 photoemission values from three groups, mostly of simple oxides on GaN. A change of insulator within one group's values was 0.63 eV off, against 1.03 eV for predicting no change, but among the metal oxides alone it was hardly better than predicting no change. Barriers for electrons failed the same check (1.6 eV off, no better than no change), and oxynitrides, the interface's own dipole and the other properties are unchecked.", "properties": {"barrier for holes": {"bar": "missed, with an error in a change of 0.63 eV, where 0.5 was allowed and predicting no change gives 1.03", "least_change_taken_as_resolved": "0.65 eV"}}, "failed": {"barrier for electrons": "an error in a change of 1.63 eV, against a bar of 0.50 and 1.60 for predicting no change"}}, "known_limit": "Against 12 measured cases on GaN and SiC, ten of this method's conduction edges were within about 0.8 eV, as often high as low. MgO's was about 3 eV too low, and that of an oxide of Al and Ti 1.5 eV too high. So a change in the barrier for electrons between insulators was no better than predicting none.", "caveats": ["By our own rule, a cell is partly crystallised if its cations' strongest Bragg peak is over half a perfect crystal's. Glassy ones have 0.15 to 0.4 of it, and some lie between.", "The hybrid's gaps of these glasses can miss those of real films by about 2 eV either way. Silica's is 9.9 eV against a measured 8.9 (Afanas'ev and Stesmans, 2000), and MgO's barriers on GaN are 2.3 eV for holes and 0.1 for electrons, against a measured 1.2 and 2.8 (Supardan and colleagues, 2019)."], "against_photoemission": "This very pair wasn't compared. In the check's HfO₂ on 4H-SiC, the insulator's conduction edge over the channel's valence edge is 0.23 eV above one group's measured value, and the barrier for holes is 0.57 eV above one group's measured value. This design may miss by another amount.", "quench_ps": 13.8, "partly_crystallised": true, "strongest_bragg_peak_of_the_cations": 0.626, "barriers_ev": {"electrons": 0.988, "holes": 2.108}, "r2scan_gap_at_one_k_point_ev": 2.779, "largest_force_left_ev_angstrom": 0.031, "structure_from_learned_potential": {"lattice_angstrom": [[9.228, 5.328, 0.0], [-9.228, 5.328, 0.0], [0.0, 0.0, 43.489]], "sites_fractional": [["Si", 0.999, 0.5023, 0.6294], ["Si", 0.1678, 0.8375, 0.6312], ["Si", 0.9986, 0.9988, 0.6306], ["Si", 0.1645, 0.3332, 0.6301], ["Si", 0.3283, 0.6659, 0.6323], ["Si", 0.3333, 0.1682, 0.6303], ["Si", 0.4967, 0.499, 0.6292], ["Si", 0.6637, 0.8301, 0.6301], ["Si", 0.5007, 0.0004, 0.6301], ["Si", 0.6677, 0.3332, 0.6306], ["Si", 0.8326, 0.6689, 0.6293], ["Si", 0.8334, 0.1681, 0.6287], ["C", 0.1666, 0.6707, 0.6162], ["C", 0.3342, 0.0019, 0.6163], ["C", 0.1653, 0.1663, 0.6162], ["C", 0.3308, 0.5008, 0.6161], ["C", 0.4976, 0.8319, 0.6167], ["C", 0.5, 0.3336, 0.616], ["C", 0.6644, 0.6654, 0.6154], ["C", 0.8317, 0.998, 0.6161], ["C", 0.6655, 0.1663, 0.6153], ["C", 0.8317, 0.5014, 0.6157], ["C", 0.0008, 0.8344, 0.6158], ["C", 0.0005, 0.3351, 0.6151], ["Si", 0.167, 0.6678, 0.5726], ["Si", 0.3334, 0.0001, 0.5725], ["Si", 0.1663, 0.1665, 0.5725], ["Si", 0.3326, 0.5004, 0.5725], ["Si", 0.4993, 0.8328, 0.5727], ["Si", 0.5, 0.3332, 0.5724], ["Si", 0.6661, 0.6664, 0.572], ["Si", 0.833, 0.9993, 0.5724], ["Si", 0.6662, 0.1665, 0.5721], ["Si", 0.8329, 0.5002, 0.5723], ["Si", 0.0005, 0.8335, 0.5723], ["Si", 0.0004, 0.3338, 0.572], ["C", 0.1667, 0.5, 0.5579], ["C", 0.3333, 0.8333, 0.5579], ["C", 0.1667, 1.0, 0.5579], ["C", 0.3333, 0.3333, 0.5579], ["C", 0.5, 0.6667, 0.5579], ["C", 0.5, 0.1667, 0.5579], ["C", 0.6667, 0.5, 0.5579], ["C", 0.8333, 0.8333, 0.5579], ["C", 0.6667, 1.0, 0.5579], ["C", 0.8333, 0.3333, 0.5579], ["C", 0.0, 0.6667, 0.5579], ["C", 0.0, 0.1667, 0.5579], ["Si", 0.1667, 0.5, 0.5143], ["Si", 0.3333, 0.8333, 0.5143], ["Si", 0.1667, 1.0, 0.5143], ["Si", 0.3333, 0.3333, 0.5143], ["Si", 0.5, 0.6667, 0.5143], ["Si", 0.5, 0.1667, 0.5143], ["Si", 0.6667, 0.5, 0.5143], ["Si", 0.8333, 0.8333, 0.5143], ["Si", 0.6667, 1.0, 0.5143], ["Si", 0.8333, 0.3333, 0.5143], ["Si", 0.0, 0.6667, 0.5143], ["Si", 0.0, 0.1667, 0.5143], ["C", 0.1667, 0.6667, 0.4998], ["C", 0.3333, 0.0, 0.4998], ["C", 0.1667, 0.1667, 0.4998], ["C", 0.3333, 0.5, 0.4998], ["C", 0.5, 0.8333, 0.4998], ["C", 0.5, 0.3333, 0.4998], ["C", 0.6667, 0.6667, 0.4998], ["C", 0.8333, 0.0, 0.4998], ["C", 0.6667, 0.1667, 0.4998], ["C", 0.8333, 0.5, 0.4998], ["C", 0.0, 0.8333, 0.4998], ["C", 0.0, 0.3333, 0.4998], ["Si", 0.1667, 0.6667, 0.4564], ["Si", 0.3333, 0.0, 0.4564], ["Si", 0.1667, 0.1667, 0.4564], ["Si", 0.3333, 0.5, 0.4564], ["Si", 0.5, 0.8333, 0.4564], ["Si", 0.5, 0.3333, 0.4564], ["Si", 0.6667, 0.6667, 0.4564], ["Si", 0.8333, 0.0, 0.4564], ["Si", 0.6667, 0.1667, 0.4564], ["Si", 0.8333, 0.5, 0.4564], ["Si", 0.0, 0.8333, 0.4564], ["Si", 0.0, 0.3333, 0.4564], ["C", 1.0, 0.5, 0.4421], ["C", 0.1667, 0.8333, 0.4421], ["C", 0.0, 0.0, 0.4421], ["C", 0.1667, 0.3333, 0.4421], ["C", 0.3333, 0.6667, 0.4421], ["C", 0.3333, 0.1667, 0.4421], ["C", 0.5, 0.5, 0.4421], ["C", 0.6667, 0.8333, 0.4421], ["C", 0.5, 1.0, 0.4421], ["C", 0.6667, 0.3333, 0.4421], ["C", 0.8333, 0.6667, 0.4421], ["C", 0.8333, 0.1667, 0.4421], ["Si", 1.0, 0.5, 0.3986], ["Si", 0.1667, 0.8333, 0.3986], ["Si", 0.0, 0.0, 0.3986], ["Si", 0.1667, 0.3333, 0.3986], ["Si", 0.3333, 0.6667, 0.3986], ["Si", 0.3333, 0.1667, 0.3986], ["Si", 0.5, 0.5, 0.3986], ["Si", 0.6667, 0.8333, 0.3986], ["Si", 0.5, 1.0, 0.3986], ["Si", 0.6667, 0.3333, 0.3986], ["Si", 0.8333, 0.6667, 0.3986], ["Si", 0.8333, 0.1667, 0.3986], ["C", 0.1667, 0.6667, 0.384], ["C", 0.3333, 0.0, 0.384], ["C", 0.1667, 0.1667, 0.384], ["C", 0.3333, 0.5, 0.384], ["C", 0.5, 0.8333, 0.384], ["C", 0.5, 0.3333, 0.384], ["C", 0.6667, 0.6667, 0.384], ["C", 0.8333, 0.0, 0.384], ["C", 0.6667, 0.1667, 0.384], ["C", 0.8333, 0.5, 0.384], ["C", 0.0, 0.8333, 0.384], ["C", 0.0, 0.3333, 0.384], ["H", 0.1667, 0.6667, 0.3594], ["H", 0.3333, 0.0, 0.3594], ["H", 0.1667, 0.1667, 0.3594], ["H", 0.3333, 0.5, 0.3594], ["H", 0.5, 0.8333, 0.3594], ["H", 0.5, 0.3333, 0.3594], ["H", 0.6667, 0.6667, 0.3594], ["H", 0.8333, 0.0, 0.3594], ["H", 0.6667, 0.1667, 0.3594], ["H", 0.8333, 0.5, 0.3594], ["H", 0.0, 0.8333, 0.3594], ["H", 0.0, 0.3333, 0.3594], ["Si", 0.0048, 0.5025, 0.0003], ["Si", 0.1711, 0.8369, 0.998], ["Si", 0.9974, 0.0029, 0.9998], ["Si", 0.1723, 0.3383, 0.0008], ["Si", 0.3327, 0.6666, 0.9995], ["Si", 0.3312, 0.1679, 0.9995], ["Si", 0.5037, 0.504, 0.9998], ["Si", 0.6691, 0.8297, 0.0002], ["Si", 0.4992, 0.0042, 0.9973], ["Si", 0.6685, 0.3337, 0.9997], ["Si", 0.837, 0.6638, 0.0005], ["Si", 0.8313, 0.166, 0.9996], ["C", 0.1689, 0.6703, 0.0142], ["C", 0.3339, 0.0023, 0.0136], ["C", 0.1663, 0.1679, 0.0145], ["C", 0.3375, 0.5041, 0.0149], ["C", 0.5015, 0.8354, 0.0121], ["C", 0.5002, 0.3344, 0.0132], ["C", 0.6704, 0.6661, 0.015], ["C", 0.8311, 0.9994, 0.0147], ["C", 0.6654, 0.1662, 0.014], ["C", 0.8362, 0.4987, 0.015], ["C", 0.0028, 0.8358, 0.0127], ["C", 0.0013, 0.3334, 0.0137], ["Si", 0.1671, 0.6676, 0.0577], ["Si", 0.3335, 0.0003, 0.0573], ["Si", 0.1666, 0.1667, 0.0579], ["Si", 0.3342, 0.5009, 0.058], ["Si", 0.5003, 0.8342, 0.057], ["Si", 0.4999, 0.3334, 0.0574], ["Si", 0.6673, 0.6665, 0.0581], ["Si", 0.8327, 0.9998, 0.0579], ["Si", 0.666, 0.1662, 0.0575], ["Si", 0.8338, 0.4995, 0.058], ["Si", 0.0009, 0.8339, 0.0572], ["Si", 0.9999, 0.3332, 0.0576], ["C", 0.1667, 0.5, 0.0722], ["C", 0.3333, 0.8333, 0.0722], ["C", 0.1667, 1.0, 0.0722], ["C", 0.3333, 0.3333, 0.0722], ["C", 0.5, 0.6667, 0.0722], ["C", 0.5, 0.1667, 0.0722], ["C", 0.6667, 0.5, 0.0722], ["C", 0.8333, 0.8333, 0.0722], ["C", 0.6667, 1.0, 0.0722], ["C", 0.8333, 0.3333, 0.0722], ["C", 0.0, 0.6667, 0.0722], ["C", 0.0, 0.1667, 0.0722], ["Si", 0.1667, 0.5, 0.1158], ["Si", 0.3333, 0.8333, 0.1158], ["Si", 0.1667, 1.0, 0.1158], ["Si", 0.3333, 0.3333, 0.1158], ["Si", 0.5, 0.6667, 0.1158], ["Si", 0.5, 0.1667, 0.1158], ["Si", 0.6667, 0.5, 0.1158], ["Si", 0.8333, 0.8333, 0.1158], ["Si", 0.6667, 1.0, 0.1158], ["Si", 0.8333, 0.3333, 0.1158], ["Si", 0.0, 0.6667, 0.1158], ["Si", 0.0, 0.1667, 0.1158], ["C", 0.1667, 0.6667, 0.1303], ["C", 0.3333, 0.0, 0.1303], ["C", 0.1667, 0.1667, 0.1303], ["C", 0.3333, 0.5, 0.1303], ["C", 0.5, 0.8333, 0.1303], ["C", 0.5, 0.3333, 0.1303], ["C", 0.6667, 0.6667, 0.1303], ["C", 0.8333, 0.0, 0.1303], ["C", 0.6667, 0.1667, 0.1303], ["C", 0.8333, 0.5, 0.1303], ["C", 0.0, 0.8333, 0.1303], ["C", 0.0, 0.3333, 0.1303], ["Si", 0.1667, 0.6667, 0.1737], ["Si", 0.3333, 0.0, 0.1737], ["Si", 0.1667, 0.1667, 0.1737], ["Si", 0.3333, 0.5, 0.1737], ["Si", 0.5, 0.8333, 0.1737], ["Si", 0.5, 0.3333, 0.1737], ["Si", 0.6667, 0.6667, 0.1737], ["Si", 0.8333, 0.0, 0.1737], ["Si", 0.6667, 0.1667, 0.1737], ["Si", 0.8333, 0.5, 0.1737], ["Si", 0.0, 0.8333, 0.1737], ["Si", 0.0, 0.3333, 0.1737], ["C", 1.0, 0.5, 0.188], ["C", 0.1667, 0.8333, 0.188], ["C", 0.0, 0.0, 0.188], ["C", 0.1667, 0.3333, 0.188], ["C", 0.3333, 0.6667, 0.188], ["C", 0.3333, 0.1667, 0.188], ["C", 0.5, 0.5, 0.188], ["C", 0.6667, 0.8333, 0.188], ["C", 0.5, 1.0, 0.188], ["C", 0.6667, 0.3333, 0.188], ["C", 0.8333, 0.6667, 0.188], ["C", 0.8333, 0.1667, 0.188], ["Si", 1.0, 0.5, 0.2316], ["Si", 0.1667, 0.8333, 0.2316], ["Si", 0.0, 0.0, 0.2316], ["Si", 0.1667, 0.3333, 0.2316], ["Si", 0.3333, 0.6667, 0.2316], ["Si", 0.3333, 0.1667, 0.2316], ["Si", 0.5, 0.5, 0.2316], ["Si", 0.6667, 0.8333, 0.2316], ["Si", 0.5, 1.0, 0.2316], ["Si", 0.6667, 0.3333, 0.2316], ["Si", 0.8333, 0.6667, 0.2316], ["Si", 0.8333, 0.1667, 0.2316], ["C", 0.1667, 0.6667, 0.2461], ["C", 0.3333, 0.0, 0.2461], ["C", 0.1667, 0.1667, 0.2461], ["C", 0.3333, 0.5, 0.2461], ["C", 0.5, 0.8333, 0.2461], ["C", 0.5, 0.3333, 0.2461], ["C", 0.6667, 0.6667, 0.2461], ["C", 0.8333, 0.0, 0.2461], ["C", 0.6667, 0.1667, 0.2461], ["C", 0.8333, 0.5, 0.2461], ["C", 0.0, 0.8333, 0.2461], ["C", 0.0, 0.3333, 0.2461], ["H", 0.1667, 0.6667, 0.2707], ["H", 0.3333, 0.0, 0.2707], ["H", 0.1667, 0.1667, 0.2707], ["H", 0.3333, 0.5, 0.2707], ["H", 0.5, 0.8333, 0.2707], ["H", 0.5, 0.3333, 0.2707], ["H", 0.6667, 0.6667, 0.2707], ["H", 0.8333, 0.0, 0.2707], ["H", 0.6667, 0.1667, 0.2707], ["H", 0.8333, 0.5, 0.2707], ["H", 0.0, 0.8333, 0.2707], ["H", 0.0, 0.3333, 0.2707], ["O", 0.9642, 0.9678, 0.7258], ["Hf", 0.3598, 0.0233, 0.7007], ["O", 0.5221, 0.4509, 0.724], ["O", 0.5127, 0.961, 0.852], ["O", 0.0797, 0.0296, 0.7937], ["O", 0.196, 0.3572, 0.9043], ["O", 0.9134, 0.7862, 0.8522], ["Hf", 0.7872, 0.9935, 0.9329], ["O", 0.8553, 0.2881, 0.9038], ["Sc", 0.9541, 0.1315, 0.7008], ["O", 0.175, 0.9207, 0.7303], ["O", 0.0005, 0.5054, 0.6663], ["O", 0.2612, 0.6223, 0.776], ["O", 0.8202, 0.1572, 0.9621], ["Hf", 0.5451, 0.3953, 0.8787], ["Hf", 0.9961, 0.8304, 0.6994], ["O", 0.8313, 0.6864, 0.6671], ["Hf", 0.012, 0.9713, 0.879], ["O", 0.8279, 0.6802, 0.7241], ["O", 0.3358, 0.1725, 0.6685], ["Hf", 0.149, 0.5702, 0.8184], ["O", 0.6667, 0.4462, 0.7837], ["O", 0.8349, 0.6458, 0.963], ["Hf", 0.3271, 0.4778, 0.7697], ["Sc", 0.2269, 0.7745, 0.7584], ["O", 0.9675, 0.3325, 0.7138], ["Hf", 0.3675, 0.055, 0.9282], ["Sc", 0.1412, 0.1763, 0.9365], ["O", 0.6105, 0.7125, 0.846], ["O", 0.3224, 0.7032, 0.8414], ["O", 0.0214, 0.59, 0.906], ["Hf", 0.5065, 0.7845, 0.871], ["O", 0.4936, 0.2155, 0.9012], ["O", 0.1405, 0.2334, 0.7264], ["O", 0.8389, 0.834, 0.91], ["O", 0.8368, 0.1718, 0.6657], ["O", 0.1723, 0.8601, 0.6697], ["Hf", 0.1517, 0.0839, 0.7508], ["O", 0.7403, 0.0578, 0.716], ["O", 0.3224, 0.2714, 0.7779], ["O", 0.4857, 0.0138, 0.9597], ["O", 0.0151, 0.5108, 0.9623], ["O", 0.3146, 0.6608, 0.6697], ["Hf", 0.3115, 0.8978, 0.8469], ["O", 0.1947, 0.3511, 0.9634], ["O", 0.6828, 0.8168, 0.962], ["O", 0.0347, 0.6448, 0.7886], ["O", 0.9862, 0.0183, 0.9624], ["O", 0.652, 0.8114, 0.6682], ["O", 0.3957, 0.3256, 0.846], ["Hf", 0.5497, 0.3138, 0.75], ["Sc", 0.3501, 0.5129, 0.9319], ["O", 0.5883, 0.74, 0.7252], ["O", 0.0408, 0.1521, 0.8515], ["Hf", 0.6513, 0.6368, 0.6991], ["O", 0.4907, 0.4944, 0.6675], ["O", 0.6761, 0.3273, 0.6677], ["Hf", 0.563, 0.8829, 0.7034], ["O", 0.2943, 0.8806, 0.8986], ["Hf", 0.1345, 0.5283, 0.7009], ["Sc", 0.9111, 0.5836, 0.8672], ["O", 0.7509, 0.514, 0.9064], ["O", 0.3189, 0.6546, 0.9617], ["O", 0.6309, 0.9181, 0.9042], ["O", 0.1846, 0.0076, 0.8462], ["O", 0.1758, 0.0443, 0.9089], ["O", 0.5217, 0.5436, 0.9033], ["O", 0.0731, 0.6416, 0.7263], ["Hf", 0.0191, 0.2988, 0.8799], ["O", 0.8464, 0.7322, 0.7904], ["O", 0.1879, 0.8407, 0.9597], ["O", 0.679, 0.3362, 0.9624], ["O", 0.9991, 0.4332, 0.849], ["O", 0.498, 0.9969, 0.6685], ["O", 0.3453, 0.1837, 0.7253], ["Hf", 0.757, 0.2586, 0.7018], ["O", 0.9618, 0.1074, 0.9058], ["O", 0.1666, 0.3291, 0.6682], ["O", 0.5526, 0.1495, 0.7233], ["Hf", 0.8439, 0.4205, 0.933], ["O", 0.9951, 0.9921, 0.6687], ["O", 0.7556, 0.3971, 0.7336], ["Hf", 0.2065, 0.7059, 0.9279], ["Hf", 0.217, 0.2138, 0.8225], ["O", 0.3415, 0.6589, 0.9035], ["O", 0.3822, 0.8616, 0.7232], ["Hf", 0.7028, 0.6535, 0.9322], ["O", 0.514, 0.5232, 0.9619], ["O", 0.7066, 0.4884, 0.8471], ["O", 0.5133, 0.5866, 0.7865], ["O", 0.2974, 0.4986, 0.7221], ["O", 0.2624, 0.8987, 0.7992], ["O", 0.1917, 0.3914, 0.8085], ["Hf", 0.3228, 0.34, 0.6991], ["Hf", 0.0393, 0.8314, 0.813], ["O", 0.0976, 0.7142, 0.844], ["Sc", 0.862, 0.5777, 0.7599], ["Hf", 0.6675, 0.6123, 0.8152], ["O", 0.315, 0.1634, 0.9612]]}, "structure_after_r2scan": {"lattice_angstrom": [[9.228, 5.328, 0.0], [-9.228, 5.328, 0.0], [0.0, 0.0, 43.489]], "sites_fractional": [["Si", 0.9982, 0.5003, 0.6296], ["Si", 0.167, 0.8356, 0.6311], ["Si", 0.998, 0.9978, 0.6305], ["Si", 0.1643, 0.3317, 0.6301], ["Si", 0.328, 0.6645, 0.6322], ["Si", 0.3332, 0.1667, 0.6301], ["Si", 0.4964, 0.4975, 0.6292], ["Si", 0.6632, 0.8287, 0.6302], ["Si", 0.5006, 0.9988, 0.63], ["Si", 0.6672, 0.3317, 0.6306], ["Si", 0.832, 0.6674, 0.6294], ["Si", 0.8333, 0.1667, 0.6287], ["C", 0.1656, 0.6687, 0.6163], ["C", 0.3339, 0.0003, 0.6164], ["C", 0.1652, 0.1651, 0.6162], ["C", 0.3307, 0.4994, 0.6162], ["C", 0.4973, 0.8306, 0.6166], ["C", 0.4997, 0.3324, 0.616], ["C", 0.6641, 0.6642, 0.6155], ["C", 0.8312, 0.9969, 0.6161], ["C", 0.6654, 0.1651, 0.6154], ["C", 0.8315, 0.5002, 0.6158], ["C", 0.0002, 0.8332, 0.6159], ["C", 0.0002, 0.3338, 0.6152], ["Si", 0.1667, 0.6674, 0.5727], ["Si", 0.3334, 0.9999, 0.5725], ["Si", 0.1663, 0.1663, 0.5725], ["Si", 0.3325, 0.5, 0.5725], ["Si", 0.4992, 0.8326, 0.5727], ["Si", 0.5001, 0.333, 0.5724], ["Si", 0.666, 0.666, 0.5721], ["Si", 0.8328, 0.9991, 0.5724], ["Si", 0.6662, 0.1662, 0.5722], ["Si", 0.8329, 0.5, 0.5724], ["Si", 0.0003, 0.8332, 0.5724], ["Si", 0.0005, 0.3336, 0.5721], ["C", 0.1667, 0.5, 0.5579], ["C", 0.3333, 0.8333, 0.5579], ["C", 0.1667, 1.0, 0.5579], ["C", 0.3333, 0.3333, 0.5579], ["C", 0.5, 0.6667, 0.5579], ["C", 0.5, 0.1667, 0.5579], ["C", 0.6667, 0.5, 0.5579], ["C", 0.8333, 0.8333, 0.5579], ["C", 0.6667, 1.0, 0.5579], ["C", 0.8333, 0.3333, 0.5579], ["C", 0.0, 0.6667, 0.5579], ["C", 0.0, 0.1667, 0.5579], ["Si", 0.1667, 0.5, 0.5143], ["Si", 0.3333, 0.8333, 0.5143], ["Si", 0.1667, 1.0, 0.5143], ["Si", 0.3333, 0.3333, 0.5143], ["Si", 0.5, 0.6667, 0.5143], ["Si", 0.5, 0.1667, 0.5143], ["Si", 0.6667, 0.5, 0.5143], ["Si", 0.8333, 0.8333, 0.5143], ["Si", 0.6667, 1.0, 0.5143], ["Si", 0.8333, 0.3333, 0.5143], ["Si", 0.0, 0.6667, 0.5143], ["Si", 0.0, 0.1667, 0.5143], ["C", 0.1667, 0.6667, 0.4998], ["C", 0.3333, 0.0, 0.4998], ["C", 0.1667, 0.1667, 0.4998], ["C", 0.3333, 0.5, 0.4998], ["C", 0.5, 0.8333, 0.4998], ["C", 0.5, 0.3333, 0.4998], ["C", 0.6667, 0.6667, 0.4998], ["C", 0.8333, 0.0, 0.4998], ["C", 0.6667, 0.1667, 0.4998], ["C", 0.8333, 0.5, 0.4998], ["C", 0.0, 0.8333, 0.4998], ["C", 0.0, 0.3333, 0.4998], ["Si", 0.1667, 0.6667, 0.4564], ["Si", 0.3333, 0.0, 0.4564], ["Si", 0.1667, 0.1667, 0.4564], ["Si", 0.3333, 0.5, 0.4564], ["Si", 0.5, 0.8333, 0.4564], ["Si", 0.5, 0.3333, 0.4564], ["Si", 0.6667, 0.6667, 0.4564], ["Si", 0.8333, 0.0, 0.4564], ["Si", 0.6667, 0.1667, 0.4564], ["Si", 0.8333, 0.5, 0.4564], ["Si", 0.0, 0.8333, 0.4564], ["Si", 0.0, 0.3333, 0.4564], ["C", 1.0, 0.5, 0.4421], ["C", 0.1667, 0.8333, 0.4421], ["C", 0.0, 0.0, 0.4421], ["C", 0.1667, 0.3333, 0.4421], ["C", 0.3333, 0.6667, 0.4421], ["C", 0.3333, 0.1667, 0.4421], ["C", 0.5, 0.5, 0.4421], ["C", 0.6667, 0.8333, 0.4421], ["C", 0.5, 1.0, 0.4421], ["C", 0.6667, 0.3333, 0.4421], ["C", 0.8333, 0.6667, 0.4421], ["C", 0.8333, 0.1667, 0.4421], ["Si", 1.0, 0.5, 0.3986], ["Si", 0.1667, 0.8333, 0.3986], ["Si", 0.0, 0.0, 0.3986], ["Si", 0.1667, 0.3333, 0.3986], ["Si", 0.3333, 0.6667, 0.3986], ["Si", 0.3333, 0.1667, 0.3986], ["Si", 0.5, 0.5, 0.3986], ["Si", 0.6667, 0.8333, 0.3986], ["Si", 0.5, 1.0, 0.3986], ["Si", 0.6667, 0.3333, 0.3986], ["Si", 0.8333, 0.6667, 0.3986], ["Si", 0.8333, 0.1667, 0.3986], ["C", 0.1667, 0.6667, 0.384], ["C", 0.3333, 0.0, 0.384], ["C", 0.1667, 0.1667, 0.384], ["C", 0.3333, 0.5, 0.384], ["C", 0.5, 0.8333, 0.384], ["C", 0.5, 0.3333, 0.384], ["C", 0.6667, 0.6667, 0.384], ["C", 0.8333, 0.0, 0.384], ["C", 0.6667, 0.1667, 0.384], ["C", 0.8333, 0.5, 0.384], ["C", 0.0, 0.8333, 0.384], ["C", 0.0, 0.3333, 0.384], ["H", 0.1667, 0.6667, 0.3594], ["H", 0.3333, 0.0, 0.3594], ["H", 0.1667, 0.1667, 0.3594], ["H", 0.3333, 0.5, 0.3594], ["H", 0.5, 0.8333, 0.3594], ["H", 0.5, 0.3333, 0.3594], ["H", 0.6667, 0.6667, 0.3594], ["H", 0.8333, 0.0, 0.3594], ["H", 0.6667, 0.1667, 0.3594], ["H", 0.8333, 0.5, 0.3594], ["H", 0.0, 0.8333, 0.3594], ["H", 0.0, 0.3333, 0.3594], ["Si", 0.0037, 0.5016, 0.0006], ["Si", 0.1706, 0.8363, 0.9985], ["Si", 0.9967, 0.0021, 0.0001], ["Si", 0.1712, 0.3371, 0.0011], ["Si", 0.3319, 0.666, 0.9999], ["Si", 0.3311, 0.167, 0.9998], ["Si", 0.503, 0.5034, 1.0], ["Si", 0.6693, 0.8293, 0.0007], ["Si", 0.4992, 0.0037, 0.9977], ["Si", 0.6683, 0.3327, 0.0], ["Si", 0.8355, 0.6625, 0.0006], ["Si", 0.8301, 0.1642, 0.9999], ["C", 0.1682, 0.6695, 0.0144], ["C", 0.3338, 0.0018, 0.0139], ["C", 0.1661, 0.1671, 0.0146], ["C", 0.3367, 0.5032, 0.015], ["C", 0.5014, 0.8348, 0.0122], ["C", 0.5001, 0.3339, 0.0132], ["C", 0.6697, 0.6652, 0.0152], ["C", 0.831, 0.9988, 0.0151], ["C", 0.6652, 0.1657, 0.0143], ["C", 0.8356, 0.4982, 0.0151], ["C", 0.0018, 0.8348, 0.0127], ["C", 0.0005, 0.3325, 0.0138], ["Si", 0.1669, 0.6674, 0.0578], ["Si", 0.3334, 0.0003, 0.0574], ["Si", 0.1664, 0.1665, 0.0579], ["Si", 0.3341, 0.5007, 0.058], ["Si", 0.5003, 0.834, 0.057], ["Si", 0.4999, 0.3333, 0.0574], ["Si", 0.6671, 0.6662, 0.0582], ["Si", 0.8327, 0.9997, 0.0581], ["Si", 0.6659, 0.166, 0.0576], ["Si", 0.8337, 0.4994, 0.0581], ["Si", 0.0006, 0.8337, 0.0572], ["Si", 0.9997, 0.3329, 0.0576], ["C", 0.1667, 0.5, 0.0722], ["C", 0.3333, 0.8333, 0.0722], ["C", 0.1667, 1.0, 0.0722], ["C", 0.3333, 0.3333, 0.0722], ["C", 0.5, 0.6667, 0.0722], ["C", 0.5, 0.1667, 0.0722], ["C", 0.6667, 0.5, 0.0722], ["C", 0.8333, 0.8333, 0.0722], ["C", 0.6667, 1.0, 0.0722], ["C", 0.8333, 0.3333, 0.0722], ["C", 0.0, 0.6667, 0.0722], ["C", 0.0, 0.1667, 0.0722], ["Si", 0.1667, 0.5, 0.1158], ["Si", 0.3333, 0.8333, 0.1158], ["Si", 0.1667, 1.0, 0.1158], ["Si", 0.3333, 0.3333, 0.1158], ["Si", 0.5, 0.6667, 0.1158], ["Si", 0.5, 0.1667, 0.1158], ["Si", 0.6667, 0.5, 0.1158], ["Si", 0.8333, 0.8333, 0.1158], ["Si", 0.6667, 1.0, 0.1158], ["Si", 0.8333, 0.3333, 0.1158], ["Si", 0.0, 0.6667, 0.1158], ["Si", 0.0, 0.1667, 0.1158], ["C", 0.1667, 0.6667, 0.1303], ["C", 0.3333, 0.0, 0.1303], ["C", 0.1667, 0.1667, 0.1303], ["C", 0.3333, 0.5, 0.1303], ["C", 0.5, 0.8333, 0.1303], ["C", 0.5, 0.3333, 0.1303], ["C", 0.6667, 0.6667, 0.1303], ["C", 0.8333, 0.0, 0.1303], ["C", 0.6667, 0.1667, 0.1303], ["C", 0.8333, 0.5, 0.1303], ["C", 0.0, 0.8333, 0.1303], ["C", 0.0, 0.3333, 0.1303], ["Si", 0.1667, 0.6667, 0.1737], ["Si", 0.3333, 0.0, 0.1737], ["Si", 0.1667, 0.1667, 0.1737], ["Si", 0.3333, 0.5, 0.1737], ["Si", 0.5, 0.8333, 0.1737], ["Si", 0.5, 0.3333, 0.1737], ["Si", 0.6667, 0.6667, 0.1737], ["Si", 0.8333, 0.0, 0.1737], ["Si", 0.6667, 0.1667, 0.1737], ["Si", 0.8333, 0.5, 0.1737], ["Si", 0.0, 0.8333, 0.1737], ["Si", 0.0, 0.3333, 0.1737], ["C", 1.0, 0.5, 0.188], ["C", 0.1667, 0.8333, 0.188], ["C", 0.0, 0.0, 0.188], ["C", 0.1667, 0.3333, 0.188], ["C", 0.3333, 0.6667, 0.188], ["C", 0.3333, 0.1667, 0.188], ["C", 0.5, 0.5, 0.188], ["C", 0.6667, 0.8333, 0.188], ["C", 0.5, 1.0, 0.188], ["C", 0.6667, 0.3333, 0.188], ["C", 0.8333, 0.6667, 0.188], ["C", 0.8333, 0.1667, 0.188], ["Si", 1.0, 0.5, 0.2316], ["Si", 0.1667, 0.8333, 0.2316], ["Si", 0.0, 0.0, 0.2316], ["Si", 0.1667, 0.3333, 0.2316], ["Si", 0.3333, 0.6667, 0.2316], ["Si", 0.3333, 0.1667, 0.2316], ["Si", 0.5, 0.5, 0.2316], ["Si", 0.6667, 0.8333, 0.2316], ["Si", 0.5, 1.0, 0.2316], ["Si", 0.6667, 0.3333, 0.2316], ["Si", 0.8333, 0.6667, 0.2316], ["Si", 0.8333, 0.1667, 0.2316], ["C", 0.1667, 0.6667, 0.2461], ["C", 0.3333, 0.0, 0.2461], ["C", 0.1667, 0.1667, 0.2461], ["C", 0.3333, 0.5, 0.2461], ["C", 0.5, 0.8333, 0.2461], ["C", 0.5, 0.3333, 0.2461], ["C", 0.6667, 0.6667, 0.2461], ["C", 0.8333, 0.0, 0.2461], ["C", 0.6667, 0.1667, 0.2461], ["C", 0.8333, 0.5, 0.2461], ["C", 0.0, 0.8333, 0.2461], ["C", 0.0, 0.3333, 0.2461], ["H", 0.1667, 0.6667, 0.2707], ["H", 0.3333, 0.0, 0.2707], ["H", 0.1667, 0.1667, 0.2707], ["H", 0.3333, 0.5, 0.2707], ["H", 0.5, 0.8333, 0.2707], ["H", 0.5, 0.3333, 0.2707], ["H", 0.6667, 0.6667, 0.2707], ["H", 0.8333, 0.0, 0.2707], ["H", 0.6667, 0.1667, 0.2707], ["H", 0.8333, 0.5, 0.2707], ["H", 0.0, 0.8333, 0.2707], ["H", 0.0, 0.3333, 0.2707], ["O", 0.9654, 0.967, 0.7259], ["Hf", 0.358, 0.0168, 0.7003], ["O", 0.5222, 0.4452, 0.7236], ["O", 0.5135, 0.9402, 0.8537], ["O", 0.0819, 0.0199, 0.7939], ["O", 0.1964, 0.3523, 0.9045], ["O", 0.9201, 0.7821, 0.8533], ["Hf", 0.7887, 0.9902, 0.9333], ["O", 0.8611, 0.2905, 0.9049], ["Sc", 0.956, 0.1312, 0.7011], ["O", 0.1723, 0.9127, 0.7305], ["O", 0.9982, 0.5008, 0.6667], ["O", 0.2649, 0.6149, 0.7764], ["O", 0.8167, 0.1509, 0.9624], ["Hf", 0.5459, 0.4006, 0.8787], ["Hf", 0.9951, 0.8303, 0.6989], ["O", 0.8307, 0.6842, 0.6673], ["Hf", 0.0171, 0.9682, 0.8795], ["O", 0.8303, 0.6791, 0.7243], ["O", 0.335, 0.1694, 0.6684], ["Hf", 0.1486, 0.5597, 0.8182], ["O", 0.6689, 0.4349, 0.7835], ["O", 0.8304, 0.6415, 0.9632], ["Hf", 0.3212, 0.4645, 0.7687], ["Sc", 0.2311, 0.7672, 0.7588], ["O", 0.9684, 0.3275, 0.7141], ["Hf", 0.3708, 0.0571, 0.9285], ["Sc", 0.1417, 0.1738, 0.937], ["O", 0.6038, 0.6859, 0.8461], ["O", 0.3207, 0.6863, 0.8422], ["O", 0.0171, 0.5948, 0.9069], ["Hf", 0.5023, 0.7592, 0.8719], ["O", 0.493, 0.2225, 0.9019], ["O", 0.1451, 0.233, 0.7276], ["O", 0.8495, 0.8341, 0.9113], ["O", 0.837, 0.1693, 0.6658], ["O", 0.1713, 0.8569, 0.6697], ["Hf", 0.1526, 0.078, 0.751], ["O", 0.7415, 0.0546, 0.7161], ["O", 0.3246, 0.2612, 0.7781], ["O", 0.4865, 0.0138, 0.9601], ["O", 0.013, 0.5102, 0.9626], ["O", 0.3145, 0.6594, 0.6696], ["Hf", 0.3144, 0.8854, 0.8478], ["O", 0.1927, 0.3483, 0.9637], ["O", 0.6863, 0.8165, 0.9628], ["O", 0.0368, 0.6376, 0.7889], ["O", 0.9853, 0.0185, 0.9628], ["O", 0.6517, 0.8091, 0.6683], ["O", 0.3974, 0.3263, 0.8456], ["Hf", 0.5507, 0.3075, 0.7492], ["Sc", 0.3466, 0.5109, 0.9329], ["O", 0.5899, 0.7371, 0.7253], ["O", 0.0457, 0.1474, 0.8519], ["Hf", 0.6513, 0.6326, 0.6993], ["O", 0.4905, 0.4922, 0.6676], ["O", 0.6738, 0.325, 0.6678], ["Hf", 0.5645, 0.8796, 0.7033], ["O", 0.2961, 0.8803, 0.8995], ["Hf", 0.136, 0.5226, 0.7004], ["Sc", 0.9119, 0.5775, 0.8672], ["O", 0.7458, 0.5125, 0.9066], ["O", 0.3173, 0.6541, 0.9621], ["O", 0.6285, 0.89, 0.9053], ["O", 0.1904, 0.0021, 0.8466], ["O", 0.1791, 0.0439, 0.9095], ["O", 0.5194, 0.5496, 0.903], ["O", 0.0761, 0.6315, 0.7275], ["Hf", 0.0197, 0.2923, 0.8802], ["O", 0.8471, 0.7202, 0.7915], ["O", 0.1883, 0.8411, 0.9604], ["O", 0.6793, 0.3342, 0.9627], ["O", 0.0003, 0.4271, 0.8496], ["O", 0.4983, 0.9937, 0.6686], ["O", 0.3446, 0.1767, 0.725], ["Hf", 0.7576, 0.2551, 0.701], ["O", 0.9621, 0.1037, 0.9059], ["O", 0.166, 0.327, 0.6685], ["O", 0.5535, 0.1453, 0.7225], ["Hf", 0.8426, 0.4223, 0.9333], ["O", 0.995, 0.9916, 0.6686], ["O", 0.7565, 0.3937, 0.7328], ["Hf", 0.2037, 0.7058, 0.9286], ["Hf", 0.2189, 0.206, 0.8225], ["O", 0.3306, 0.65, 0.9039], ["O", 0.3842, 0.8597, 0.7235], ["Hf", 0.7024, 0.6556, 0.9322], ["O", 0.5124, 0.5227, 0.9621], ["O", 0.7077, 0.479, 0.8471], ["O", 0.5082, 0.57, 0.7854], ["O", 0.2993, 0.4949, 0.7213], ["O", 0.2659, 0.8867, 0.8003], ["O", 0.1879, 0.3792, 0.8078], ["Hf", 0.3241, 0.3346, 0.6984], ["Hf", 0.042, 0.824, 0.8136], ["O", 0.1006, 0.7059, 0.8444], ["Sc", 0.8659, 0.5717, 0.7594], ["Hf", 0.6628, 0.5939, 0.8136], ["O", 0.3146, 0.1617, 0.9616]]}, "definitions": "The barrier for holes is the channel's valence edge less the insulator's, and that for electrons is the insulator's conduction edge less the channel's. By our own rule, the glass's valence edge passes over one filled level for every 20 anions, which in oxides usually puts it 0.2 to 0.7 eV under the highest, and with nitrogen can put it further. Its conduction edge passes over up to as many empty levels that are spread over fewer than ten atoms.", "run_times": ["r²SCAN and HSE06 on the channel's crystal (8 atoms): 8 s on 16 vCPUs (Intel Xeon).", "melt, quench and vibrations of the glass with PET-MAD, 6 runs (87 atoms): 2,039 to 2,196 s each on 4 vCPUs (AMD EPYC).", "r²SCAN relaxation of the glass in the DFT code, 6 runs (87 atoms): 123 to 295 s each on 16 vCPUs (AMD EPYC, Intel Xeon).", "levels of the glass in the DFT code, once with HSE06 and twice with dielectric-dependent PBE0, 6 runs (87 atoms): 292 to 955 s each on 16 vCPUs (AMD EPYC, Intel Xeon).", "melt and quench of the insulator on the channel with PET-MAD, 10 runs (267 atoms): 699 to 1,889 s each on 16 vCPUs (AMD EPYC, Intel Xeon).", "r²SCAN relaxation of the stack in the DFT code, 10 runs (363 atoms): 223 to 394 s each on 16 vCPUs (AMD EPYC, Intel Xeon)."]}